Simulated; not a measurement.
{"formula": "SmNi4Si", "space_group": "Cmmm", "property": "optical response and colour of a metal", "method": {"name": "r²SCAN", "program": "our DFT code", "known_error": "In our tests on 21 metals, its reflectance near 633 nm missed the measured one by 4 percentage points in the median, but by 19 to 28 in copper, TiN and AuAl₂, and in an earlier test by 38 in VN."}, "notes": ["The spectrum is that of independent particles, without local fields or spin–orbit coupling. The free electrons' damping isn't calculated, but taken as 0.1 eV. The transitions between bands are smeared by 0.1 eV, and their lifetimes, which would smooth peaks and dips, are left out.", "A reflectance is a flat surface's at normal incidence, and the colour is that of its mirror reflection in daylight. They and ε are means over polarisations. The film is free-standing and has that mean ε, and the sunlight is AM1.5G. The sphere is far smaller than the wavelength, and a value for a range is a mean over photon energy.", "The 4f electrons of Sm are held in the core, so every transition from or to them is missing.", "The lowest plasmon is taken as the first energy at which ε₁ rises through zero with an ε₂ under 2, or under 5 if that zero is sharp. The strongest peak of energy loss can lie far higher. Over 8 eV ε₁ often grazes zero, so the plasmon can be many eV wide, and another zero could have counted. Its energy hasn't been tested against measurement.", "The remaining notes are on the crystal's structure and ground state.", "Sm is calculated as trivalent, with its 4f electrons held in the core, so their moment and levels are left out. Its PAW file is pslibrary's, regenerated with an added f projector that was set by agreement with VASP."], "structure": {"cell": {"a": 5.086, "b": 8.167, "c": 3.922}, "sites": [["Sm", "2a", 0, 0, 0], ["Ni", "4f", 0.25, 0.25, 0.5], ["Ni", "4i", 0, 0.342, 0], ["Si", "2c", 0.5, 0, 0.5]], "relaxed_in": "r²SCAN", "starting_structure": "a calculated one from the Materials Project"}, "values": {"unscreened_plasma_energy_of_free_electrons_eV": 4.33, "least_unscreened_plasma_energy_over_polarisations_eV": 3.75, "polarisation_of_plasmon_and_onset": "along b", "lowest_plasmon_eV": 16.2, "interband_onset_eV": null, "reflectance_percent": {"450 nm": 53, "550 nm": 60, "633 nm": 63, "650 nm": 64}, "permittivity_at_633_nm": {"ε1": -8.1, "ε2": 17}, "interband_ε2": {"0.5 eV": 93, "0.75 eV": 63, "1 eV": 44, "1.25 eV": 36, "1.5 eV": 26, "2 eV": 17, "3 eV": 9.7, "5 eV": 6.2}, "plasmonic_quality_−ε1/ε2_at_633_nm": 0.46, "colour_CIELAB": {"L*": 82, "a*": 1, "b*": 6, "C*": 6}, "sunlight_absorbed_by_an_opaque_piece_percent": 34, "daylight_through_a_10_nm_film_percent": 28, "width_of_hyperbolic_range_eV": 0.0, "absorption_of_a_small_sphere_in_water_um2_per_um3": {"400 to 700 nm": 21, "700 to 1350 nm": 4.2}, "mean_interband_ε2_from_800_to_2500_nm": 49}, "ground_state": {"method": "r²SCAN", "program": "our DFT code", "energy_above_hull_meV_per_atom": 0, "magnetic_order_without_4f_moments": "none"}, "notes_on_the_results": {"notes": ["The free electrons' plasma energy is 4.33 eV (3.7 along a, 4.9 along b and 4.2 along c). The plasmon is given for light polarised along b, where the crystal conducts best. With the transitions between bands, the lowest plasmon lies at 16.20 eV, where that polarisation's ε₁ rises through zero and ε₂, with the free electrons' part, is 0.89.", "For light polarised along b, the ε₂ of the transitions between bands is already over 1 at 0.3 eV, the lowest energy that is looked at, so no onset is given. A clear window, in which it stays under 1 just above the plasmon, is looked for only where the plasmon lies under 5 eV.", "At 633 nm, depending on the polarisation, it reflects 65% along a, 60% along b and 65% along c, a contrast of 5 points.", "The absorption of a small sphere of it in water has no strong, clear peak between 0.5 and 5 eV, but rises to 68 μm² per μm³ by 5 eV. The sphere's plasmon needs ε₁ near −3.5 and a small ε₂.", "From 4.53 eV to 8 eV, the highest that is looked at, ε₁ is negative for one polarisation and positive for another. But to count as hyperbolic it has to be larger in size than ε₂ in both, and no such range is 0.05 eV wide. Within that stretch it comes nearest at 7.08 eV, where ε is 1.8 + 5.7i along a, −1.6 + 5.1i along b and 0.72 + 4.5i along c."]}, "run_times": {"this_property": ["Our DFT code, r²SCAN single point with independent-particle optics (6 atoms, 756 k-points, 51 empty bands): 5.0 min on 4 vCPUs (AMD EPYC)."]}}